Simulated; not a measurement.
{"formula": "Ba8RhAu4", "space_group": "R-3m", "property": "Mössbauer parameters", "of": {"nucleus": "197Au"}, "method": {"name": "r²SCAN", "program": "dft", "known_error": "Those of linear gold(I) were 11 to 38% too small, and those of square-planar gold(III) up to 1.9 mm/s off, most of all where the measured one is near zero. These runs use the DFT code's usual PAW data, as the ground state did."}, "notes": ["The hyperfine field rests on the calculated magnetic order, leaves out its orbital and dipolar parts, which can be as large, and isn't given as a value. It has hardly been tested at this nucleus, and may be several times off.", "Spin–orbit coupling is left out, which can move the gradients at and beside Au. In our tests it moved some heavy elements' by next to nothing, and Bi's in Bi₂Se₃ by over half.", "The gradients are those of the magnetic state, whose order, uneven filling of the orbitals or slight distortion can give a site a gradient or an asymmetry that the structure's symmetry forbids.", "Where the asymmetry is near 1, the signs and Vzz's axis say little.", "The line was fitted to shifts from −1.47 to +2.45 mm/s, so one outside that range may be further off."], "caution": "Some of these results are doubtful; see the notes after them.", "structure": {"cell": {"a": 9.331, "c": 22.483}, "sites": [["Ba", "6c", 0, 0, 0.2469], ["Ba", "18h", 0.1579, 0.8421, 0.081], ["Rh", "3a", 0, 0, 0], ["Au", "3b", 0, 0, 0.5], ["Au", "9d", 0.5, 0, 0.5]], "relaxed_in": "r²SCAN", "starting_structure": "a calculated one from the Alexandria database"}, "values": {"sites": {"Au1": {"isomer_shift_mm_per_s": null, "quadrupole_splitting_mm_per_s": 0.1, "Vzz_1e21_V_per_m2": 0.91, "asymmetry": 0, "Vzz_axis": "along c", "contact_hyperfine_field_T": null}, "Au2": {"isomer_shift_mm_per_s": null, "quadrupole_splitting_mm_per_s": 0.57, "Vzz_1e21_V_per_m2": 4.85, "asymmetry": 0.81, "Vzz_axis": "along c", "contact_hyperfine_field_T": null}}}, "ground_state": {"method": "r²SCAN", "program": "dft", "energy_above_hull_meV_per_atom": 37, "magnetic_order": "ferromagnetic", "kind_of_order_is_decided_in_this_method": false}, "notes_on_the_results": {"notes": ["The parameters are for atoms at rest. Velocities are for the γ ray of 77.3 keV. The splitting has the sign of eQVzz, for the ground level's tabulated quadrupole moment Q of +547 mb (Stone, IAEA, INDC(NDS)-0833, 2021). A site's number counts its element's sites in the structure's order.", "At Au1 the isomer shift comes out as +8.28 mm/s.", "At Au1 the calculation gives a contact hyperfine field of +4.3 T, counted as positive along the crystal's net spin moment.", "At Au2 the isomer shift comes out as +8.89 mm/s.", "At Au2, a coarser mesh of k-points changes the quadrupole splitting by 0.04 mm/s.", "At Au2 the calculation gives a contact hyperfine field of +27.2 T, counted as positive along the crystal's net spin moment.", "The isomer shift is against a source in Pt, from the density at the nucleus by a straight line that is fitted to the measured shifts of 12 sites. It misses those by nearly a fifth of their range, so the shift isn't given as a value.", "The remaining notes are on the crystal's structure and ground state.", "The magnetic order is undecided, since no order with opposed spins was tried. DFT often gives a metal weak moments that the real one lacks, so this one's may not be real."]}, "run_times": {"this_property": ["r²SCAN single point with electric field gradients (13 atoms, 7×7×7 k-mesh, spin-polarised): 2.5 min on 16 vCPUs (Intel Xeon).", "r²SCAN single point with electric field gradients on a coarser k-mesh as a check (13 atoms, 196 k-points, spin-polarised): 3.0 min on 4 vCPUs (Intel Xeon).", "Together these used 52 vCPU-minutes."]}}